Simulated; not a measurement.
{"formula": "Hf4Fe2In3Sn2", "space_group": "P2/m", "property": "magnetic ground state among collinear orders", "method": {"name": "r²SCAN", "program": "dft", "known_error": "On metals of V to Ni other than oxides and halides in our tests, it told rightly whether a magnet has a net moment or is an antiferromagnet in 82 of 96, made strong magnets' net moments 14% too large on average, and gave moments to 13 of 22 that have no magnetic order. Its competing phases and elements may have used any of our builds. Put on one zero, their energies agreed within 0.13 meV per atom in nine of ten, but about one magnetic run in fifty ended in another state."}, "notes": ["The moments are spins alone, and a site's is that within a sphere whose radius is about 0.4 of its atom's shortest bond.", "A label such as Hf1 counts that element's sites, in the structure's order.", "The values with spin–orbit coupling rest on a further run, with no atom moved and the spins started along c. All the others leave it out.", "r²SCAN puts the magnetic metals Cr, Fe and Co too low in energy beside many of their compounds, so one that has been made can seem unstable, most of all where that element is among its competing phases.", "Plain r²SCAN's moments in the antiferromagnetic metals that we tested were about right where the measured ones are large, but 1 to 2 μB too high where those are about 2 μB or less. Plain r²SCAN also gives moments, small or large, to many metals that have no magnetic order."], "caution": "Some of these results are doubtful; see the notes after them.", "structure": {"cell": {"a": 7.393, "b": 3.294, "c": 9.116, "beta": 94.1}, "sites": [["Hf", "2m", 0.2965, 0, 0.5671], ["Hf", "2m", 0.3099, 0, 0.1616], ["Fe", "2n", 0.423, 0.5, 0.3705], ["In", "1b", 0, 0.5, 0], ["In", "2n", 0.3529, 0.5, 0.8654], ["Sn", "2n", 0.0413, 0.5, 0.3322]], "relaxed_in": "r²SCAN", "starting_structure": "a calculated one, made by putting other elements into a structure from the Materials Project or the Crystallography Open Database and relaxing it with the learned potential PET-OMat"}, "values": {"magnetic_order": "antiferromagnetic", "kind_of_order_is_decided_in_this_method": true, "net_moment_μB_per_formula_unit": 0.0, "site_moments_μB": {"Hf1": [0.16, -0.16], "Hf2": [0.12, -0.12], "Fe": [1.58, -1.58]}, "with_spin_orbit": {"sizes_of_spin_moments_μB": {"Hf": 0.14, "Fe": 1.57}}, "without_it_on_the_same_k_points": {"sizes_of_spin_moments_μB": {"Hf": 0.14, "Fe": 1.57}}, "list_of_orders": [{"order": "the ground state's order (spins opposed in none of the Fe–Fe pairs at 2.55 Å, none at 3.29 Å, all at 6.84 Å and none at 6.93 Å)", "energy_meV_per_magnetic_atom": -3.2}, {"order": "parallel spins", "energy_meV_per_magnetic_atom": 0}, {"order": "spins opposed in none of the Fe–Fe pairs at 2.55 Å, none at 3.29 Å, none at 6.84 Å and all at 6.93 Å", "energy_meV_per_magnetic_atom": 1.0}, {"order": "spins opposed in none of the Fe–Fe pairs at 2.55 Å, none at 3.29 Å, all at 6.84 Å and all at 6.93 Å", "energy_meV_per_magnetic_atom": 7.7}, {"order": "spins opposed in all of the Fe–Fe pairs at 2.55 Å, none at 3.29 Å, all at 6.84 Å and none at 6.93 Å", "energy_meV_per_magnetic_atom": 116}]}, "ground_state": {"method": "r²SCAN", "program": "dft", "energy_above_hull_meV_per_atom": 55}, "notes_on_the_results": {"notes": ["By their coarse meshes of k-points, the list's energies can be several meV off.", "Spins are parallel out to 6.59 Å, and opposed in all of the Fe–Fe pairs at 6.84 Å and in none at 6.93 Å. The spins form (1 0 −2) layers 1.4 to 2.5 Å apart, two up and two down.", "This is the lowest state found from 23 collinear starts. The list's distances and energies, per Fe, are from rougher runs with fewer k-points, on the structure relaxed from parallel spins. With the full k-points, and relaxed only where that promised a gain, this state lies 6.8 meV per Fe below parallel spins. Relaxing this order promised next to no gain, so its structure is the one to which the parallel start relaxed. The list leaves out further states, from +50 up."]}}